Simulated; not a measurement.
{"formula": "Li2Ag4P6O18·2H2O", "space_group": "P-1", "property": "band gap", "method": {"name": "HSE06, without phonons or spin–orbit coupling, but for the values that name the coupling", "program": "dft"}, "notes": ["Coordinates of k are in the reciprocal axes of the conventional cell."], "structure": {"cell": {"a": 7.591, "b": 7.606, "c": 8.398, "alpha": 72.83, "beta": 74.16, "gamma": 71.95}, "sites": [["Li", "2i", 0.0925, 0.2916, 0.334], ["Ag", "2i", 0.3459, 0.5638, 0.4027], ["Ag", "2i", 0.419, 0.3012, 0.9851], ["H", "2i", 0.2259, 0.0144, 0.1746], ["H", "2i", 0.3783, 0.9953, 0.2673], ["P", "2i", 0.0999, 0.7131, 0.0938], ["P", "2i", 0.2607, 0.7581, 0.7319], ["P", "2i", 0.2635, 0.1731, 0.6726], ["O", "2i", 0.0969, 0.789, 0.8941], ["O", "2i", 0.1121, 0.1709, 0.8475], ["O", "2i", 0.1192, 0.505, 0.1467], ["O", "2i", 0.17, 0.7319, 0.6066], ["O", "2i", 0.1755, 0.2966, 0.5267], ["O", "2i", 0.237, 0.7899, 0.1356], ["O", "2i", 0.2749, 0.0919, 0.2183], ["O", "2i", 0.3196, 0.955, 0.6623], ["O", "2i", 0.43, 0.6105, 0.7867], ["O", "2i", 0.4351, 0.2085, 0.6994]], "relaxed_in": "r²SCAN", "starting_structure": "a calculated one from the Materials Project"}, "values": {"band_gap_eV": 4.31, "gap_type": "indirect", "valence_top_at": "zone-boundary point k = (0.5, 0.5, 0)", "conduction_bottom_at": "Γ", "least_direct_gap_eV": 4.35, "least_direct_gap_at": "Γ", "band_gap_with_spin_orbit_eV": 4.27}, "ground_state": {"method": "r²SCAN", "program": "dft", "energy_above_hull_meV_per_atom": 15, "band_gap_eV": 2.93, "magnetic_order": "none"}, "notes_on_the_results": {"notes": ["The gap with spin–orbit coupling is HSE06's, less the 0.04 eV that the coupling takes from the gap in r²SCAN on this structure."], "on_the_method": {"known_error": "In our tests on crystals other than halides to which it gave 4 to 6 eV, HSE06 missed 14 measured band gaps by 0.4 eV on average, nearly always too narrow, and 28 edges of absorption by as much, either way."}}, "run_times": {"this_property": ["HSE06 single point with band energies (36 atoms, 3×3×3 k-mesh, bands at 8 k-points): 40 s on 32 vCPUs (AMD EPYC).", "r²SCAN+SOC single point with band energies (36 atoms, 3×3×3 k-mesh, with a search for the band edges over many further k-points): 52 s on 16 vCPUs (AMD EPYC).", "Together these used 35 vCPU-minutes.", "Of these, the runs added for a study of the band edges with spin–orbit coupling (methods run: r²SCAN+SOC) used 14 vCPU-minutes.", "A calculation may also rest on runs that weren't added for it."]}}